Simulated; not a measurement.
{"formula": "Mg2BN2Br", "space_group": "C2/c", "property": "relaxed structure and formation energy", "method": {"name": "r²SCAN", "program": "dft", "known_error": "On compounds other than oxides and halides in our tests, it missed measured formation enthalpies by 0.06 eV per atom and volumes by 1.6% on average. Its competing phases and elements may have used any of our builds. Put on one zero, their energies agreed within 0.13 meV per atom in nine of ten, but about one magnetic run in fifty ended in another state."}, "notes": ["A learned potential took the relaxation's first steps, and DFT finished it. No distortion of lower symmetry was looked for, except any that an order of spins or orbitals brings, so the crystal may be unstable against one.", "The hull is built from a list of measured and predicted phases of these elements, in the same method. Most of those were relaxed by a learned potential and then loosely by DFT, which in a few left the potential's cell as it was.", "Our list of phases has no other structure of this formula, so none was compared.", "The gap in r²SCAN is typically 20 to 30% too narrow, by our tests."], "values": {"formation_energy_eV_per_atom": -1.267, "energy_above_hull_meV_per_atom": 6, "cohesive_energy_eV_per_atom": 4.69, "band_gap_eV": 3.97, "gap_is_direct": false, "least_direct_gap_eV": 4.41, "density_g_per_cm3": 3.0, "volume_Å3_per_atom": 15.44, "magnetic_order": "none", "dimensions_of_bonding": 3, "is_polar": false, "nearest_neighbours_Å": {"B–N": 1.34, "Mg–N": 2.07, "Mg–Br": 2.72}, "neighbours": {"Mg": "3 N (1 at 2.07 and 2 at 2.09 Å), 2 Br at 2.72 and 3.02 Å, 3 B (1 at 2.84, 1 at 2.86 and 1 at 2.92 Å) and 1 Mg at 2.92 Å", "B": "2 N at 1.34 Å (180° apart)", "N": "1 B at 1.34 Å and 3 Mg (1 at 2.07 and 2 at 2.09 Å)", "Br": "4 Mg (2 at 2.72 and 2 at 3.02 Å)"}, "lowest_mixture_of_other_formulas": [{"formula": "Mg3N2", "space_group": "Ia-3", "share_of_atoms": 0.417, "formation_energy_eV_per_atom": -0.922, "structure_is_from": "the Materials Project"}, {"formula": "BN", "space_group": "P6_3/mmc", "share_of_atoms": 0.333, "formation_energy_eV_per_atom": -1.379, "structure_is_from": "the Materials Project"}, {"formula": "MgBr2", "space_group": "P-3m1", "share_of_atoms": 0.25, "formation_energy_eV_per_atom": -1.716, "structure_is_from": "the Materials Project"}], "energy_above_that_mixture_meV_per_atom": 6}, "measured": ["Measured on Mg2BN2Br (monoclinic): density 3.004 g/cm³ (powder, X-ray density)."], "structure": {"cell": {"a": 9.143, "b": 6.618, "c": 6.49, "beta": 109.36}, "sites": [["Mg", "8f", 0.2421, 0.1029, 0.1637], ["B", "4e", 0, 0.8869, 0.25], ["N", "8f", 0.1549, 0.1126, 0.822], ["Br", "4e", 0, 0.3693, 0.25]], "relaxed_in": "r²SCAN", "before_relaxation": {"source": "a calculated one from the Materials Project", "space_group": "C2/c", "cell": {"a": 9.207, "b": 6.69, "c": 6.566, "beta": 109.53}, "sites": [["Mg", "8f", 0.2414, 0.1029, 0.1621], ["B", "4e", 0, 0.8847, 0.25], ["N", "8f", 0.1551, 0.1138, 0.8196], ["Br", "4e", 0, 0.3692, 0.25]]}}, "notes_on_the_results": {"notes": ["Through its 3 N and 2 Br, Mg shares edges with 3 Mg, and corners with 6 Mg (Mg–N/Br–Mg 109 to 159°). That count leaves out B.", "The formation energy is relative to hcp Mg, α-rhombohedral B, N₂ molecules and solid Br₂.", "The relaxed crystal is itself among the listed phases, one from the Materials Project, and the Materials Project or the COD lists a sample in its space group.", "No moments survive from a start with parallel spins.", "The band gap is indirect, from a point near k = (0.56, 0, 0.14) to Γ. The least direct gap lies at Γ. Here k is in the reciprocal axes of the conventional cell."]}, "run_times": {"relaxation_and_ground_state": ["r²SCAN single point, 2 runs (12 atoms): 11 s (48 k-points, spin-polarised) and 15 s (192 k-points) on 4 vCPUs.", "r²SCAN relaxation (12 atoms, 48 k-points, 6 steps): 15 s on 4 vCPUs (Intel Xeon).", "r²SCAN single point with band energies, 2 runs (12 atoms, 48 k-points): 7 s (bands at 16 k-points) and 9 s (bands at 114 k-points) on 4 vCPUs (AMD EPYC).", "Together these used 3.8 vCPU-minutes."]}}